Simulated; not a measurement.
{"material": "amorphous Cu₆₇Co₂₂P₁₁", "nominal_atomic_percent": {"Co": 22.0, "Cu": 67.0, "P": 11.0}, "how_its_cells_were_made": "The learned potential PET-OMat-S 1.0 cooled 6 melts of about 100 atoms (starting temperature 1600 to 1800 K) at 18 to 56 K/ps, with its pressure corrected to DFT's, to 45% of their starting temperature, and then to 300 K in a few ps. VASP, in r²SCAN at one k-point, with collinear spin from a ferromagnetic start, then relaxed each glass's atoms and volume at 0 K. So fast a quench leaves more disorder than a real glass has, and the composition may really crystallise or unmix.", "caution": "Some of these results are doubtful; see the notes after them.", "cell": "Number 2 of 6. One cell's values scatter about the glass's.", "atoms_in_the_cell": {"Co": 22, "Cu": 67, "P": 11}, "structure": {"method": "A learned potential's quench, relaxed in r²SCAN by VASP.", "cubic_cell_side_angstrom": 10.523, "positions_angstrom": {"Co": [[3.75, 0.46, 1.03], [0.12, 1.39, 2.95], [7.27, 5.78, 1.6], [5.62, 1.73, 10.43], [1.52, 7.23, 2.38], [1.23, 9.98, 0.84], [9.74, 6.18, 2.04], [8.4, 4.07, 2.86], [9.32, 10.18, 1.79], [9.51, 2.85, 9.82], [9.1, 0.34, 9.78], [1.1, 5.18, 3.78], [7.28, 3.91, 9.56], [10.21, 5.36, 10.08], [4.2, 0.44, 3.6], [2.68, 4.65, 2.07], [8.09, 0.5, 5.69], [0.06, 3.64, 1.56], [9.12, 8.57, 4.95], [3.04, 8.99, 2.71], [6.62, 3.3, 1.44], [0.6, 9.35, 3.39]], "Cu": [[7.97, 1.54, 2.79], [3.64, 6.54, 3.75], [5.06, 9.13, 7.5], [4.83, 4.52, 6.3], [8.2, 6.33, 4.14], [4.23, 2.69, 2.32], [5.17, 9.91, 9.77], [1.82, 0.62, 4.83], [8.09, 2.93, 4.97], [6.15, 2.4, 6.5], [1.26, 7.61, 10.21], [2.1, 2.69, 3.46], [9.79, 4.61, 5.71], [1.56, 3.42, 5.65], [6.33, 7.76, 0.38], [3.64, 5.59, 8.08], [6.98, 0.25, 7.88], [4.04, 7.3, 6.4], [5.01, 5.04, 2.11], [10.27, 1.8, 5.48], [5.43, 5.55, 10.19], [5.14, 3.49, 8.52], [0.4, 9.41, 8.82], [7.88, 6.29, 9.6], [8.37, 2.52, 7.43], [5.92, 2.22, 4.07], [8.89, 8.46, 10.29], [9.96, 0.73, 7.55], [6.92, 8.75, 6.05], [2.42, 5.64, 5.87], [5.97, 7.16, 3.06], [6.07, 6.58, 5.42], [7.19, 10.23, 0.66], [4.78, 8.7, 4.53], [9.99, 7.17, 8.47], [4.04, 3.67, 0.17], [0.31, 3.03, 7.7], [6.34, 4.63, 4.06], [0.97, 1.2, 9.43], [4.05, 7.1, 1.36], [1.93, 1.16, 7.18], [9.12, 4.83, 8.02], [2.02, 2.19, 1.05], [7.25, 4.63, 6.48], [5.59, 0.22, 5.63], [2.82, 9.91, 8.79], [5.99, 6.27, 7.9], [4.22, 7.64, 9.27], [4.52, 1.01, 7.7], [3.21, 9.8, 6.2], [0.68, 9.47, 6.32], [0.19, 6.89, 6.18], [3.79, 2.08, 5.54], [7.03, 9.79, 3.72], [8.02, 8.1, 2.15], [2.12, 8.01, 4.9], [2.85, 5.74, 10.23], [2.02, 7.72, 7.69], [1.53, 3.68, 9.76], [7.01, 8.41, 8.68], [3.79, 4.19, 4.23], [8.26, 6.81, 6.74], [3.28, 1.77, 9.49], [5.37, 9.26, 2.02], [8.94, 9.12, 7.41], [1.13, 5.36, 7.97], [2.89, 3.36, 7.63]], "P": [[9.34, 0.0, 4.0], [2.16, 0.46, 2.63], [3.2, 8.97, 0.4], [1.09, 5.56, 1.08], [10.29, 3.41, 3.76], [8.66, 4.36, 0.7], [7.54, 1.74, 9.51], [10.23, 1.39, 0.8], [10.47, 7.14, 3.96], [5.79, 1.05, 2.01], [10.35, 8.34, 1.52]]}}, "density": {"method": "The volume that VASP's r²SCAN gave after the learned potential's quench.", "known_error": "Against 31 measured amorphous metals it was 3% high on average, and its root-mean-square error in a change was 9%.", "g_per_cm3": 8.4}, "notes_on_the_results": {"caution": ["Some or all of this alloy's cells have partly unmixed, into domains about as wide as a cell. So the values can depend on the cell's size, and needn't be a uniform glass's."]}}